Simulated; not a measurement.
{"formula": "Mg2NF", "space_group": "I4_1/amd", "property": "phonon spectrum", "method": {"name": "harmonic phonons by finite displacements in r²SCAN", "program": "The DFT code for the forces and phonopy 4.13 for the interpolation, with our own scripts for the force constants and sums", "known_error": "In our tests of r²SCAN on insulators without moments, the highest optical frequency at Γ, without any longitudinal shift, was typically 1.3% from the measured one (91 crystals) and the entropy at 298 K 1.2% (62), with nine in ten within about 6 and 4%, but one soft polar mode was 30% too low."}, "notes": ["The force constants are from frozen waves at 10 distinct wavevectors, on a superlattice that is at least 11 Å across.", "The LO–TO splitting is from Born charges and ε∞ found by perturbation theory with r²SCAN.", "The optical frequencies at Γ are without the shift of the longitudinal modes.", "The sums over the modes are given whether or not the crystal survives to each temperature, and leave out anharmonicity and thermal expansion.", "An instability between the calculated wavevectors could be missed, as could a weak one to a uniform strain.", "The Debye temperature is that of a Debye spectrum with the same mean frequency, and can lie far from the usual one, which rests on the sound waves.", "The dispersion's lines are in the reciprocal axes of the conventional cell, and run from Γ up to the wave that doubles the primitive cell. A point with * is interpolated, which is least sure for the lowest branches, and can make a real mode imaginary. At ζ = 0 the longitudinal modes have their shift for that direction.", "Wavevectors q are in the reciprocal axes of the conventional cell.", "The remaining notes are on the crystal's structure and ground state.", "The gap in r²SCAN is typically 20 to 30% too narrow, by our tests."], "values": {"has_imaginary_modes": false, "highest_frequency_cm-1": 699, "optical_frequencies_at_gamma_cm-1": [118, 160, 202, 202, 297, 297, 312, 312, 318, 320, 338, 338, 389, 400, 400, 483, 553, 553, 559, 559, 582], "highest_longitudinal_frequency_at_gamma_cm-1": 699, "frequencies_at_zone_boundary_cm-1": {"q = (1/2, 0, 1/2)": [96, 144, 190, 219, 244, 260, 264, 280, 286, 305, 314, 316, 318, 342, 351, 388, 431, 458, 502, 536, 561, 578, 582, 630], "q = (0, 0, 1)": [118, 118, 142, 142, 178, 178, 262, 262, 269, 269, 312, 312, 316, 316, 345, 345, 418, 418, 532, 532, 576, 576, 630, 630], "q = (1/2, 1/2, 0)": [118, 118, 191, 191, 258, 258, 262, 262, 268, 268, 276, 276, 357, 357, 411, 411, 489, 489, 500, 500, 584, 584, 590, 590]}, "dispersion_cm-1": {"(ζ, 0, 0)": {"ζ = 0": [0, 0, 0, 118, 160, 202, 202, 297, 297, 312, 318, 320, 337, 338, 389, 400, 400, 404, 483, 553, 559, 559, 582, 699], "ζ = 1/4*": [103, 110, 125, 156, 179, 231, 241, 285, 290, 306, 309, 311, 321, 357, 387, 393, 424, 442, 480, 549, 558, 559, 574, 678], "ζ = 1/2": [109, 136, 191, 213, 247, 255, 270, 274, 291, 304, 308, 316, 318, 345, 354, 388, 441, 460, 482, 536, 561, 580, 595, 623], "ζ = 3/4*": [102, 119, 198, 200, 208, 216, 250, 257, 287, 292, 306, 313, 316, 329, 363, 376, 409, 435, 509, 532, 558, 571, 632, 633], "ζ = 1": [118, 118, 142, 142, 178, 178, 262, 262, 269, 269, 312, 312, 316, 316, 345, 345, 418, 418, 532, 532, 576, 576, 630, 630]}, "(ζ, ζ, 0)": {"ζ = 0": [0, 0, 0, 118, 160, 202, 202, 297, 297, 312, 318, 320, 337, 338, 389, 400, 400, 404, 483, 553, 559, 559, 582, 699], "ζ = 1/8*": [55, 75, 126, 138, 157, 203, 240, 291, 297, 298, 306, 313, 323, 373, 392, 394, 398, 427, 480, 547, 555, 561, 583, 692], "ζ = 1/4": [90, 138, 155, 162, 203, 257, 275, 278, 279, 279, 307, 310, 333, 352, 389, 389, 430, 474, 475, 531, 549, 568, 585, 671], "ζ = 3/8*": [105, 133, 189, 194, 226, 253, 264, 269, 271, 288, 288, 299, 361, 370, 372, 394, 476, 476, 507, 510, 554, 577, 586, 634], "ζ = 1/2": [118, 118, 191, 191, 258, 258, 262, 262, 268, 268, 276, 276, 357, 357, 411, 411, 489, 489, 500, 500, 584, 584, 590, 590]}, "(0, 0, ζ)": {"ζ = 0": [0, 0, 0, 118, 202, 202, 214, 297, 297, 312, 312, 318, 320, 338, 338, 389, 400, 400, 553, 553, 559, 559, 582, 674], "ζ = 1/4*": [44, 44, 53, 118, 201, 201, 216, 294, 294, 312, 312, 312, 320, 333, 333, 387, 404, 404, 547, 547, 565, 565, 585, 671], "ζ = 1/2": [86, 86, 94, 117, 196, 196, 223, 287, 287, 297, 312, 312, 322, 323, 323, 380, 411, 411, 539, 539, 571, 571, 595, 662], "ζ = 3/4*": [114, 117, 123, 123, 187, 187, 241, 275, 275, 280, 312, 312, 318, 318, 329, 365, 416, 416, 534, 534, 575, 575, 611, 648], "ζ = 1": [118, 118, 142, 142, 178, 178, 262, 262, 269, 269, 312, 312, 316, 316, 345, 345, 418, 418, 532, 532, 576, 576, 630, 630]}}, "density_of_states": {"bin_width_cm-1": 40, "percent_of_modes": [0, 0, 5, 4, 6, 6, 12, 17, 7, 7, 5, 4, 6, 5, 9, 3, 2, 0]}, "mean_frequency_cm-1": 354, "mean_frequency_by_element_cm-1": {"Mg": 325, "N": 517, "F": 250}, "debye_temperature_of_the_mean_frequency_K": 679, "widest_gap_cm-1": 0, "zero_point_energy_meV_per_atom": 65.8, "vibrational_free_energy_meV_per_atom": {"50 K": 66, "100 K": 65, "200 K": 58, "298 K": 44, "600 K": -36, "1000 K": -199}, "vibrational_entropy_J_per_K_mol_atoms": {"50 K": 0.5, "100 K": 3.0, "200 K": 10.5, "298 K": 17.4, "600 K": 32.5, "1000 K": 44.7}, "isochoric_heat_capacity_J_per_K_mol_atoms": {"50 K": 1.6, "100 K": 6.5, "200 K": 15.1, "298 K": 19.3, "600 K": 23.3, "1000 K": 24.3}, "isochoric_specific_heat_at_298_K_J_per_g_K": 0.948, "mean_on_site_force_constant_N_per_m": {"Mg": 170, "N": 232, "F": 82}, "rms_displacement_along_one_axis_at_298_K_Å": {"Mg": 0.073, "N": 0.067, "F": 0.111}, "rms_displacement_along_one_axis_at_0_K_Å": {"Mg": 0.05, "N": 0.052, "F": 0.066}, "rms_displacement_by_axis_at_298_K_Å": {"Mg": {"c": 0.078, "perpendicular to c": 0.071}, "N": {"c": 0.068, "perpendicular to c": 0.066}, "F": {"c": 0.157, "perpendicular to c": 0.078}}}, "structure": {"origin_choice": 2, "cell": {"a": 4.173, "c": 10.054}, "sites": [["Mg", "8e", 0, 0.25, 0.0874], ["N", "4a", 0, 0.75, 0.125], ["F", "4b", 0, 0.25, 0.375]], "relaxed_in": "r²SCAN", "starting_structure": "a calculated one from the Materials Project"}, "ground_state": {"method": "r²SCAN", "program": "dft", "energy_above_hull_meV_per_atom": 4, "magnetic_order": "none"}, "notes_on_the_results": {"notes": ["The zone's boundary is listed only where a wave doubles the cell. The softest mode there has 74% of its kinetic energy on F and 21% on Mg, and moves the atoms mostly along c. F moves furthest.", "The spectrum has no gap wider than 6 cm⁻¹."]}, "run_times": {"this_property": ["r²SCAN single point, 7 runs (8 atoms, 256 k-points): 6 to 21 s each on 4 vCPUs (AMD EPYC), summing to 2.0 min.", "r²SCAN single point, 35 runs: from 7 s (16 atoms, 128 k-points) to 24 s (32 atoms, 64 k-points) on 16 vCPUs (AMD EPYC), summing to 8.6 min.", "r²SCAN DFPT permittivity and Born charges with their ground state (8 atoms, 200 k-points, further k-points of its own for the field's response): 22 s on 4 vCPUs (AMD EPYC).", "phonopy, phonon spectrum and thermal properties from given force constants (8 atoms): 3 s on 4 vCPUs (AMD EPYC).", "phonopy, phonon density of states from given force constants (8 atoms): 2 s on 4 vCPUs (AMD EPYC).", "phonopy, phonon dispersion from given force constants (8 atoms): 2 s on 4 vCPUs (AMD EPYC).", "Together these used 2.4 vCPU-hours."]}}